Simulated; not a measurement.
{"formula": "CuInCr4Se8", "space_group": "F-43m", "property": "refractive index and optical absorption", "method": {"name": "r²SCAN by independent particles, moved to HSE06's gap, without excitons, local fields, phonons or spin–orbit coupling", "program": "dft", "known_error": "We have no test on magnets, and in our tests on 54 other crystals with direct gaps over 1.2 eV, it missed the refractive index measured below the gap by 3% on average."}, "notes": ["Spin–orbit coupling, which is left out, may change the gap and this spectrum.", "HSE06 can open a false gap in a magnetic chalcogenide, pnictide or intermetallic compound of V, Cr, Fe, Co or Ni that is really a metal, or make a real gap far too wide: in one of our tests three times the measured one.", "The onsets share the error of HSE06's gap. In our tests on 44 magnetic insulators of 3d metals, HSE06 missed the measured gap, mostly an edge of absorption, by 0.7 eV on average, and was usually too wide.", "The remaining notes are on the crystal's structure and ground state.", "r²SCAN can choose the wrong magnetic order, or give one to a crystal that really has none."], "caution": "Some of these results are doubtful; see the notes after them.", "values": {"refractive_index_at_long_wavelengths": 3.23, "electronic_permittivity": 10.4, "refractive_index_at_589_nm": 4.03, "abbe_number": null, "onset_of_direct_absorption_at_1_per_μm_eV": 0.79, "onset_above_band_gap_eV": 0.24, "onset_of_direct_absorption_at_10_per_μm_eV": 1.83, "direct_absorption_at_589_nm_per_μm": 28, "efficiency_of_an_ideal_solar_cell_0.5_μm_thick_by_direct_absorption_percent": 12.3}, "structure": {"cell": {"a": 10.636}, "sites": [["Cu", "4a", 0, 0, 0], ["In", "4c", 0.25, 0.25, 0.25], ["Cr", "16e", 0.6294, 0.6294, 0.6294], ["Se", "16e", 0.3892, 0.3892, 0.3892], ["Se", "16e", 0.8667, 0.8667, 0.8667]], "relaxed_in": "r²SCAN", "starting_structure": "a calculated one from the Materials Project"}, "ground_state": {"method": "r²SCAN", "program": "dft", "energy_above_hull_meV_per_atom": 0, "magnetic_order": "ferromagnetic"}, "notes_on_the_results": {"notes": ["Every transition is moved up by 0.53 eV, which makes the least direct gap 0.72 eV, as in HSE06. The band gap in HSE06 is 0.56 eV, and without a phonon or the flip of a spin nothing is absorbed between the two.", "The transition across r²SCAN's least direct gap, at Γ, is allowed: its Kane energy 2|p|²/m is 1.4 eV, as a mean over polarisations. That is summed over the 3 transitions within about 0.03 eV of the lowest.", "Up to 8 eV, the mean ε₂, smoothed, has peaks of 0.72 at 0.9 eV, 9.6 at 2.2 eV, 9.6 at 3.6 eV and 10 at 4.1 eV.", "Light of 589 nm lies above the direct gap, so the index there is the real part of a complex one, which we haven't tested and which can change fast with the wavelength. The index doesn't rise from 656 nm to 486, where it is 4.13 and 3.31, so it has no Abbe number.", "Sunlight (AM1.5G) offers 64.4 mA/cm² above the band gap of 0.56 eV, of which a film 500 nm thick on a mirror, with no reflection at its front, absorbs 46.6. With only the radiative loss of a perfect absorber with that gap, a film's efficiency would be 12.3%. That is as uncertain as the absorption near the edge.", "The shift exceeds the gap that it corrects, so the strength of the absorption near the edge is uncertain. Where that absorption is strong, the index is uncertain too, even at long wavelengths. In a magnet one shift for all transitions is crude, and those within an ion's own shell, which colour many such crystals, are missing.", "The remaining notes are on the crystal's structure and ground state.", "Calculated moments can open a gap as narrow as this crystal's in one that is really a metal, as r²SCAN's do in TaSe₂, though a real gap may also be wider."]}, "run_times": {"this_property": ["HSE06 single point with band energies, 3 runs (14 atoms, 3×3×3 k-mesh, bands at 2 k-points, spin-polarised): 67 to 93 s each on 16 vCPUs (AMD EPYC), summing to 4.0 min.", "PBEsol+U single point, 6 runs (14 atoms, 2×2×2 k-mesh, spin-polarised): 8 to 29 s each on 4 vCPUs, summing to 2.2 min.", "PBEsol+U search for the lowest filling of the orbitals (14 atoms, 2×2×2 k-mesh, spin-polarised, light settings): 10 s on 4 vCPUs (Intel Xeon).", "r²SCAN single point with independent-particle optics, 2 runs (14 atoms, 128 k-points, spin-polarised): 51 s (1 k-point for the optics, 38 empty bands) and 11 min (78 empty bands) on 4 vCPUs (AMD EPYC).", "Together these used 2.0 vCPU-hours."]}}